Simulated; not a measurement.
{"formula": "V5Mo2", "space_group": "C2/m", "property": "surface energy and work function", "of": {"face": "(0 0 1)", "terminations": ["V, with V at 0.69 Å and V at 1.37 Å beneath it as cut", "Mo, with V at 0.72 Å beneath it as cut"]}, "method": {"name": "r²SCAN on a slab", "program": "dft", "known_error": "In our r²SCAN tests, work functions were 0.2 eV too low on average and up to 0.7 (37 faces of 16 crystals), and five elements' mean surface energies within 21% of measurement; compounds' are untested."}, "notes": ["The surface stress is rough: in our test on one face of a metal, it went from 0.8 to 1.9 N/m with the mesh and the thickness.", "The cut breaks 36.6 V–Mo (2.60 to 3.06 Å), 31.3 V–V (2.61 to 3.04 Å) and 5.2 Mo–Mo (3.07 Å) bonds per nm², for the two new faces together.", "The slab's two sides differ, so its energy and stress are their means, and any pair of numbers is in the order of the terminations.", "The slab is bare and stoichiometric. A learned potential (PET-OMat) chose its cut and starting positions, from which r²SCAN relaxed it, with its middle held. A reconstruction may have been missed, and no other thickness was tried."], "structure": {"cell": {"a": 9.118, "b": 4.199, "c": 5.126, "beta": 97.94}, "sites": [["V", "2a", 0, 0, 0], ["V", "4i", 0.1474, 0, 0.5698], ["V", "4i", 0.289, 0, 0.1352], ["Mo", "4i", 0.4273, 0, 0.7111]], "relaxed_in": "r²SCAN", "starting_structure": "a guess, made by putting other elements into another crystal's structure, and relaxing or resizing it with learned potentials", "slab": {"atoms": 21, "thickness_A": 15.2, "surface_cell": {"a": 4.2, "b": 5.02, "gamma": 114.7}}}, "values": {"mean_surface_energy_J_per_m2": 3.17, "work_function_eV": [3.59, 3.48], "mean_tensile_surface_stress_averaged_over_directions_N_per_m": 1.5, "outer_atoms_move_out_from_slab_middle_A": [{"V": -0.19}, {"Mo": -0.16}]}, "ground_state": {"method": "r²SCAN", "program": "dft", "energy_above_hull_meV_per_atom": 4, "magnetic_order": "none"}, "notes_on_the_results": {"notes": ["Another cut of this face gives 3.16 J/m², as the mean of its two sides.", "Another cut of this face gives 3.2 J/m²."]}, "run_times": {"this_property": ["The learned potential PET-OMat, first guess at the structure, which DFT may not use (7 atoms): 11 s on 4 vCPUs (AMD EPYC).", "The learned potential PET-OMat, screening and relaxations of candidate slabs, 4 runs (at most 112 atoms): from 35 s (1 face) to 2.5 min (16 faces) on 16 vCPUs (AMD EPYC), summing to 4.4 min.", "r²SCAN relaxation in a fixed cell, 7 runs (cell with vacuum): from 54 s (21 atoms, 72 k-points, 6 steps) to 7.0 min (42 atoms, 40 k-points, 10 steps) on 16 vCPUs (Intel Xeon), summing to 20 min.", "r²SCAN single point, 12 runs: from 28 s (7 atoms, 13×13×13 k-mesh) to 3.0 min (42 atoms, 77 k-points, cell with vacuum) on 16 vCPUs, summing to 17 min.", "Together these used 11 vCPU-hours.", "These runs were for 7 cuts of its faces together."]}}